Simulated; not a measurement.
{"formula": "Nb3Rh2Pd", "space_group": "P4/mmm", "property": "Bader charges", "method": {"name": "r²SCAN, with Bader's analysis of the density", "program": "our DFT code", "known_error": "In our tests on over 100 crystals, our DFT code's and VASP's mean charges of an element differed by 0.01 e in the median, and by about 0.3 e at most, in perchlorates, where our DFT code's match a calculation with all the electrons."}, "notes": ["Sites are numbered by element in the order of the structure's list, and are given only where an element's atoms differ by 0.05 e or more.", "A Bader charge is not an oxidation state: in a salt it's usually smaller, and in an alloy it also counts how the atoms share the space.", "Our own script averages the atoms' charges, and gives any maximum of the density on a bond between two like atoms of a non-metal or metalloid to those atoms.", "Electrons between the atoms, as in an electride, count as an atom's unless the density has a maximum there."], "values": {"mean_charges_e": {"Nb": 0.99, "Rh": -1.02, "Pd": -0.91}, "charges_of_unlike_sites_e": {"Nb1": 1.02, "Nb2": 0.97}, "mean_basin_volumes_Å3": {"Nb": 13.9, "Rh": 17.5, "Pd": 18.1}}, "structure": {"cell": {"a": 2.827, "c": 11.854}, "sites": [["Nb", "1a", 0, 0, 0], ["Nb", "2g", 0, 0, 0.3262], ["Rh", "2h", 0.5, 0.5, 0.165], ["Pd", "1d", 0.5, 0.5, 0.5]], "relaxed_in": "r²SCAN", "starting_structure": "a calculated one from the Alexandria database"}, "ground_state": {"method": "r²SCAN", "program": "our DFT code", "energy_above_hull_meV_per_atom": 20, "magnetic_order": "none"}, "run_times": {"this_property": ["Our DFT code, r²SCAN single point with Bader charges (6 atoms, 864 k-points): 19 s on 4 vCPUs (Intel Xeon)."]}}